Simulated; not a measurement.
{"formula": "CuIn5", "space_group": "I4/mcm", "property": "orbital make-up of the electronic states", "method": {"name": "r²SCAN, with Löwdin's projections of the states", "program": "our DFT code", "known_error": "In our tests on 61 crystals, our DFT code and VASP agreed within 0.05 eV on a centre and 1 point on a share nine times in ten, but another choice of orbitals often changes a share by 10 to 60% of itself, and typically moves a centre by 0.1 eV, or by 0.3 for an early metal's d and 0.7 for a metal's p."}, "notes": ["Our DFT code projects the states on free atoms' orbitals, made orthogonal by Löwdin's method, and our own script averages over energy, so counts and shares are approximate.", "A shell's centre is the mean energy of the middle 80% of its filled states, over all its element's atoms, and its marks are the means around their 10% and 90% points. Its count includes its share of the bonds, so a formally empty shell has one too.", "Energies are from the Fermi level, and states are counted down to −12 eV, or −17 for In 5s and In 5p. A shell may have gaps between its marks, so its centre is a mean and needn't be a level. Weight in a distant band can pull a mark far out, and the centre too.", "Densities of states are of both spins, and are converged to about 5%, except beside narrow peaks and in dips. Those at the Fermi level are averaged over about 0.1 eV, so beside a steep edge they take in its tail.", "The rest of the states lies in shells that aren't named, such as most elements' outer s, or in no orbital, as between the atoms. Most metals' empty p shells aren't projected on, so their neighbours' counts and shares take in part of that weight.", "These states are calculated without spin–orbit coupling, which would split In 5p."], "values": {"filled_shells": {"Cu 3d": {"electrons_per_atom": 9.7, "centre_eV": -3.4, "lower_mark_eV": -4.1, "upper_mark_eV": -2.6}, "In 5s": {"electrons_per_atom": 1.2, "centre_eV": -5.09, "lower_mark_eV": -8.9, "upper_mark_eV": -1.1}, "In 5p": {"electrons_per_atom": 1.9, "centre_eV": -3.69, "lower_mark_eV": -8.0, "upper_mark_eV": -0.7}}, "states_at_the_fermi_level_per_eV_per_atom": null, "mean_states_per_eV_per_atom_in_ranges_from_the_fermi_level": {"−1.5 to 0 eV": 0.38, "−0.3 to 0 eV": 0.33, "0 to 0.3 eV": 0.34, "0 to 1.5 eV": 0.4}, "shares_at_the_fermi_level_percent": {"In 5p": 59, "In 5s": 30, "Cu 3d": 5, "the rest": 6}, "states_at_the_fermi_level_per_eV_per_atom_of_its_element": null}, "structure": {"cell": {"a": 7.006, "c": 11.401}, "sites": [["Cu", "4a", 0, 0, 0.25], ["In", "4c", 0, 0, 0], ["In", "16l", 0.1542, 0.6542, 0.1421]], "relaxed_in": "r²SCAN", "starting_structure": "a calculated one from the Alexandria database"}, "ground_state": {"method": "r²SCAN", "program": "our DFT code", "energy_above_hull_meV_per_atom": 63, "magnetic_order": "none"}, "notes_on_the_results": {"notes": ["No value is given for the states at the Fermi level, since the k-mesh may be too coarse for them.", "Within 1.5 eV of the Fermi level the density of states, per eV and atom and averaged over about 0.1 eV, is highest (0.48) at +0.55 eV. Within 1.5 eV of the Fermi level it is lowest (0.31) at −0.25 eV."]}, "run_times": {"this_property": ["Our DFT code, r²SCAN single point with density of states (12 atoms, 6×6×6 k-mesh, 12×12×12 k-mesh for the density of states): 21 s on 16 vCPUs (AMD EPYC)."]}}